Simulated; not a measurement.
{"formula": "CuPt3O6", "space_group": "Cmmm", "property": "Bader charges", "method": {"name": "r²SCAN+U (U = 3 eV on Cu), with Bader's analysis of the density", "program": "our DFT code", "known_error": "In our tests on over 100 crystals, our DFT code's and VASP's mean charges of an element differed by 0.01 e in the median, and by about 0.3 e at most, in perchlorates, where our DFT code's match a calculation with all the electrons."}, "notes": ["Sites are numbered by element in the order of the structure's list, and are given only where an element's atoms differ by 0.05 e or more.", "A Bader charge is not an oxidation state: in a salt it's usually smaller, and in an alloy it also counts how the atoms share the space.", "Our own script averages the atoms' charges, and gives any maximum of the density on a bond between two like atoms of a non-metal or metalloid to those atoms.", "Electrons between the atoms, as in an electride, count as an atom's unless the density has a maximum there.", "The values leave out spin–orbit coupling.", "The remaining notes are on the crystal's structure and ground state.", "r²SCAN+U can choose the wrong magnetic order, or give one to a crystal that really has none."], "caution": "The crystal's structure or ground state is in some doubt; see the notes after the results.", "values": {"mean_charges_e": {"Cu": 1.19, "Pt": 1.42, "O": -0.91}, "charges_of_unlike_sites_e": {"Pt1": 1.05, "Pt2": 1.6}, "mean_basin_volumes_Å3": {"Cu": 10.0, "Pt": 14.1, "O": 9.9}}, "structure": {"cell": {"a": 7.158, "b": 9.975, "c": 3.132}, "sites": [["Cu", "2a", 0, 0, 0], ["Pt", "2b", 0.5, 0, 0], ["Pt", "4f", 0.25, 0.25, 0.5], ["O", "4j", 0, 0.1471, 0.5], ["O", "8p", 0.2072, 0.3715, 0]], "relaxed_in": "r²SCAN+U (U = 3 eV on Cu)", "starting_structure": "a calculated one from the Open Quantum Materials Database"}, "ground_state": {"method": "r²SCAN+U", "program": "our DFT code", "energy_above_hull_meV_per_atom": 0, "magnetic_order": "ferromagnetic", "kind_of_order_is_decided_in_this_method": false}, "notes_on_the_results": {"notes": ["The remaining notes are on the crystal's structure and ground state.", "The magnetic order is undecided, since the lowest states are too close to rank with confidence.", "The crystal comes out as a metal with its U, which suits insulators: a U favours moments, and an order of charges or orbitals that would open a gap can be missed."]}, "run_times": {"this_property": ["Our DFT code, r²SCAN+U single point with Bader charges (10 atoms, 768 k-points, spin-polarised): 65 s on 16 vCPUs (Intel Xeon)."]}}